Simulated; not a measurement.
{"formula": "YCu3Mn4O12", "space_group": "Im-3", "property": "surface energy and work function", "of": {"face": "(2 1 1)", "terminations": ["O, with YMn (out of YCuMn2) at 0.17 Å, O at 0.34 Å, O at 0.53 Å and O at 1.19 Å beneath it as cut", "O, with CuMn (out of YCuMn2) at 0.67 Å and O at 1.02 Å beneath it as cut"]}, "method": {"name": "r²SCAN on a slab", "program": "dft", "known_error": "In our r²SCAN tests on four faces of Fe and Ni, work functions were 0.25 to 1.0 eV too low, and Fe's mean surface energy matched measurement; other magnets' are untested."}, "notes": ["The slab was started in the crystal's magnetic order, and no other was tried at the face.", "The surface stress is rough: in our test on one face of a metal, it went from 0.8 to 1.9 N/m with the mesh and the thickness.", "The moments are sizes, for each element's outermost atoms, however deep those lie. Each is within a sphere whose radius is about 0.4 of its atom's shortest bond, so a change in that bond at the face changes the value by that alone.", "The cut isn't flat, but goes round some atoms.", "The cut breaks 12.5 Mn–O (1.91 Å), 9.4 Y–O (2.51 Å) and 3.1 Cu–O (1.95 Å) bonds per nm², besides 9.4 Cu–O (2.75 Å) contacts, for the two new faces together.", "The slab's two sides differ, so its energy and stress are their means, and any pair of numbers is in the order of the terminations.", "The slab's atoms weren't shaken in DFT, so any distortion that orders the orbitals at the face may have been missed. In our tests with a U on six faces whose ions have a choice of orbitals, shaking lowered two surface energies, by 12 and 23%.", "The slab is bare and stoichiometric. A learned potential (PET-OMat) chose its cut and starting positions, from which r²SCAN relaxed it, with its middle held. A reconstruction may have been missed, and no other thickness was tried.", "The remaining notes are on the crystal's structure and ground state.", "r²SCAN binds monovalent Cu in oxides too weakly against divalent Cu and the metal, by about 0.1 eV for each Cu atom in our test against measurement. So it makes Cu₂O unstable against CuO and Cu, though the real one is stable.", "Without a U, r²SCAN can turn an insulating oxide or halide with moments into a metal.", "r²SCAN can give a metal moments that are too large, or that the real one lacks, and can choose the wrong order."], "caution": "Some of these results are doubtful; see the notes after them.", "values": {"mean_surface_energy_J_per_m2": 1.56, "work_function_eV": [5.3, 5.7], "mean_tensile_surface_stress_averaged_over_directions_N_per_m": 1.4, "outer_atoms_move_out_from_slab_middle_A": [{"O": 0.01}, {"O": 0.1}], "moment_within_spheres_of_topmost_atoms_μB": [{"Mn": 2.91, "Cu": 0.56}, {"Mn": 2.21, "Cu": 0.54}], "their_moment_within_spheres_in_the_crystal_μB": [{"Mn": 2.71, "Cu": 0.61}, {"Mn": 2.71, "Cu": 0.61}]}, "structure": {"cell": {"a": 7.233}, "sites": [["Y", "2a", 0, 0, 0], ["Cu", "6b", 0, 0.5, 0.5], ["Mn", "8c", 0.25, 0.25, 0.25], ["O", "24g", 0, 0.178, 0.2981]], "relaxed_in": "r²SCAN", "starting_structure": "a calculated one from the Materials Project", "slab": {"atoms": 80, "thickness_A": 11.8, "surface_cell": {"a": 6.26, "b": 10.23, "gamma": 90.0}}}, "ground_state": {"method": "r²SCAN", "program": "dft", "energy_above_hull_meV_per_atom": 4, "magnetic_order": "ferrimagnetic"}, "notes_on_the_results": {"notes": ["Relaxing forms new Cu–O bonds of 1.99 Å in place of severed ones.", "It moves O atoms by up to 1.2 Å, so the values are of a face that has rearranged, and may no longer end as it was cut.", "In r²SCAN+U (U = 1.7 eV on Mn) the crystal is a metal. Here it's relaxed and cut without the U, which our slabs keep only for closed shells, or for magnets with a clear gap. The slab's d or f electrons may still have settled in other orbitals than the crystal's, which isn't checked directly.", "The remaining notes are on the crystal's structure and ground state.", "The crystal's relaxation began in space group Immm with 20 atoms in the primitive cell, and ended within 0.03 Å of the higher symmetry of space group Im-3."]}, "run_times": {"this_property": ["The learned potential PET-OMat, first guess at the structure, which DFT may not use (20 atoms): 13 s on 4 vCPUs (AMD EPYC).", "The learned potential PET-OMat, screening and relaxations of candidate slabs, 4 runs: from 70 s (at most 96 atoms, 1 face) to 3.3 min (at most 140 atoms, 4 faces) on 16 vCPUs (AMD EPYC), summing to 8.8 min.", "r²SCAN relaxation in a fixed cell, 3 runs (spin-polarised, cell with vacuum): from 2.9 min (40 atoms, 36 k-points, 7 steps) to 12 min (80 atoms, 24 k-points, 12 steps) on 16 vCPUs (AMD EPYC), summing to 18 min.", "r²SCAN single point, 6 runs (spin-polarised): from 93 s (20 atoms, 1,053 k-points) to 11 min (80 atoms, 54 k-points, cell with vacuum) on 16 vCPUs (AMD EPYC), summing to 24 min.", "Together these used 14 vCPU-hours.", "These runs were for 3 cuts of its faces together."]}}